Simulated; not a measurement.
{"step": "Hf(MeCp)(CH3)* → Hf(CH3)* + (MeCp)*", "abbreviations": {"MeCp": "methylcyclopentadienyl, C6H7"}, "face": "HfN(100)", "about": "Part of a network of reactions for the thermal atomic layer deposition of HfN on itself. The slab was cut from the crystal at rev-vdW-DF2's lattice (a = 4.529 Å), and is 6.9 Å thick, with its lowest 50% of atoms held and Hf and N outermost. In rev-vdW-DF2 it had the lowest surface energy of 6 endings with the film's own formula, of 6 low-index faces that aren't polar, each in its smallest cell. In rev-vdW-DF2's tests of this slab with Cl, CO and an adatom, a finer k-mesh than the energies' moved an energy of adsorption by up to 0.02 eV (1.1%), a wider cell (where the site was the same) by 0.01 eV (0.6%), and more held layers by 0.07 eV (3.0%), where the percentages are of those energies' mean size. Its low work function can bring the program's warning of density in the vacuum, but 7.5 Å more vacuum moved the energies of NH₃, NH₂ and Br by at most 0.001 eV (0.1% of their binding). Vibrations are taken on a rigid slab, so by the reduced mass the stretch of a bond to one of its N, other than H's, can be a quarter or more too low.", "method": "Plane-wave PAW DFT in our DFT code. rev-vdW-DF2 made the structures and vibrations, from starts that learned potentials proposed, and r²SCAN+rVV10, optB88-vdW and RPBE are single points on those structures. optB88-vdW is close kin to rev-vdW-DF2, so their agreement shows little, and RPBE has no dispersion, so it binds large fragments too weakly. A star marks what is adsorbed. Each fragment is alone in its cell on a clean face, where a film that grows is crowded and rough. Energies are electronic, with no zero-point energy unless they say so. The slab is Hf40N40, with its lowest 40 atoms held, in a cell of 1.03 nm² by 27.5 Å, with a dipole correction. Its k-mesh is 2×2 shifted for structures and 3×3 for energies, which are extrapolated from a Gaussian smearing of 0.2 eV. Each energy had a search for lower electronic states. rev-vdW-DF2's also tested for a magnet, and the other methods have spin only where it found one. Wavenumbers are with the slab held still, so by the reduced mass the stretch of a bond to one of its atoms is too low, by up to about half where that atom is much the lighter. Reactants and products are each at their lowest found, and apart, from runs that aren't among those timed here. Atoms count as bonded within 1.22 times the sum of their covalent radii plus 0.1 Å, and hollows of different stacking aren't told apart.", "search": "The learned potential PET-MAD began 32 scans, and refined the lowest. Another learned potential climbed from 32 copies of the lowest tops. DFT tried 3 of the lowest paths, and a lower one may exist. Moves between sites and conformers are taken to be faster than the step. One calculator jumped between all these structures, which is the likely cause of any warning on its trajectory's energy.", "known_errors": ["Against 15 barriers of small molecules on Ru, Rh, Ir and NiAl, derived from measurements (three are those of functionals that match molecular beams, one of them RPBE), the mean absolute error was 0.41 eV (46% of the mean size) in rev-vdW-DF2, 0.50 (55%) in r²SCAN+rVV10, 0.35 (39%) in optB88-vdW and 0.16 (18%) in RPBE. On average rev-vdW-DF2 put the 7 from the gas 0.56 eV (77%) too low, the 5 splittings on the surface 0.29 eV (31%) too low and the 3 recombinations 0.28 eV (22%) too high. In rev-vdW-DF2, 29 differences between them of over 0.2 eV (0.87 on average) were 58% off, and 86% had the right sign. So rev-vdW-DF2 missed our pass mark (0.2 eV and 25%, with differences under 50% off and 85% right in sign). RPBE met it. Trends between faces are barely tested. No measured case had a halogen, a precursor or a large ligand, or was on Mo or a silicide.", "In all 26 whole reactions that were checked against tabulated enthalpies (of metal halides, carbonyls and RuO₄), all four methods put the way from the gaseous precursor to the film too far uphill, by a mean 1.6 to 1.9 eV a molecule (47% to 57% of the mean size). Their spread doesn't show this error, and how it's shared among the steps is unknown.", "A random 162 steps were searched again on PET-MAD alone, about three times as hard and from another seed. In rev-vdW-DF2 its top was over 0.1 eV lower (about 14% of a typical barrier) in 24, and that much higher in 11. Only 10 of the lower ones were converged saddles that lead to the products, and those were at most 0.5 eV lower.", "As a test of the program alone, VASP made r²SCAN+rVV10 single points on the same structures for 1099 steps of smaller fragments without spin. Its barriers differed from our DFT code's by a mean 0.004 eV (0.6% of their mean size), and by at most 0.03."], "outcome": "The top is a saddle that was converged on DFT's forces, with a negative curvature along its mode. DFT relaxations from its two sides gave the structures before and after it. Those could stop at 0.05 eV/Å, so either may be a shelf and no true minimum. It's the highest point of a path of several stages, not all of which DFT followed.", "top_above_the_reactants_eV": {"rev-vdW-DF2": 1.69, "r²SCAN+rVV10": 1.73, "optB88-vdW": 1.57, "RPBE": 2.1, "range": "0.53 eV, 30% of their mean size (0.16 eV without RPBE)"}, "reaction_energy_eV": {"rev-vdW-DF2": 1.31, "r²SCAN+rVV10": 1.24, "optB88-vdW": 1.19, "RPBE": 1.58, "range": "0.39 eV, 29% of their mean size (0.12 eV without RPBE)", "signs": "agree"}, "rates": {"about": "By transition-state theory, at kT/h over the highest in free energy of the top and the two sides, with no tunnelling, diffusion or count of equivalent paths. Where two fragments meet, a constant is per site, and is to be multiplied by both coverages. The adsorbate's atoms vibrate harmonically on a rigid slab, with imaginary modes and those under 50 cm⁻¹ raised to that, which understates the entropy of what is loosely bound.", "°C": [200, 300, 400], "forward": {"rev-vdW-DF2_zero_point_change_to_the_top_eV": -0.06, "rev-vdW-DF2_prefactor_over_the_top_at_300_°C_per_s": "2.7e+12", "log10_rate_constant_per_s": {"rev-vdW-DF2": [-4.9, -1.9, 0.3], "r²SCAN+rVV10": [-5.4, -2.3, -0.1], "optB88-vdW": [-3.6, -0.8, 1.2], "RPBE": [-9.3, -5.5, -2.8], "range": [5.7, 4.7, 4.0], "range_without_RPBE": [1.8, 1.5, 1.3]}}, "backward": {"rev-vdW-DF2_zero_point_change_to_the_top_eV": -0.02, "rev-vdW-DF2_prefactor_over_the_top_at_300_°C_per_s": "1.1e+12", "log10_rate_constant_per_s": {"rev-vdW-DF2": [8.1, 8.8, 9.3], "r²SCAN+rVV10": [7.0, 7.9, 8.5], "optB88-vdW": [8.2, 8.9, 9.4], "RPBE": [6.7, 7.7, 8.3], "range": [1.5, 1.2, 1.1], "range_without_RPBE": [1.2, 1.0, 0.9]}}}, "in_rev-vdW-DF2": {"apart": {"Hf(MeCp)(CH3)*": "Hf to 4 Hf and 1 N; C to 1 Hf (×2)", "Hf(CH3)*": "Hf to 4 Hf and 1 N; C to 1 Hf", "(MeCp)*": "C to 1 Hf (×2)"}, "along_the_path": {"before": {"eV_against_the_top_on_the_structures_mesh": -0.33, "parting_Hf1–C15_Å": 2.37, "bonded": "Hf to 4 Hf and 1 N; C to 1 Hf (×2)"}, "top": {"eV_against_the_top_on_the_structures_mesh": 0.0, "parting_Hf1–C15_Å": 3.83, "bonded": "Hf to 4 Hf and 1 N; C to 1 Hf (×2)"}, "after": {"eV_against_the_top_on_the_structures_mesh": -0.34, "parting_Hf1–C15_Å": 4.52, "bonded": "Hf to 4 Hf and 1 N; C to 1 Hf (×3)"}}, "at_the_top": {"bonds_to_the_slab_Å": {"Hf1–N(s)": [2.1], "Hf1–Hf(s)": [3.05, 3.06, 3.11, 3.12], "C2–Hf(s)": [2.52], "C17–Hf(s)": [2.65]}, "own_bonds_Å": {"Hf1–C2": 2.21, "C6–C10": 1.49, "C10–C11": 1.42, "C11–C13": 1.44, "C13–C15": 1.4, "C10–C17": 1.43, "C15–C17": 1.43}, "bader_charge_e": -0.71, "bader_charges_e": {"Hf1": 0.73, "C2": -0.61, "C6": -0.02, "C10": -0.04, "C11": -0.18, "C13": -0.14, "C15": -0.09, "C17": -0.25}, "work_function_eV": {"clean": 2.87, "with_it": 3.17}, "d_band_centre_of_the_bonded_atoms_when_clean_eV": 1.44, "largest_move_of_a_slab_atom_Å": 0.15, "wavenumbers_cm-1": "70i 53 72 73 79 121 140 146 158 203 227 252 276 285 323 353 477 496 586 602 625 653 680 744 788 832 911 938 977 998 1015 1046 1129 1203 1211 1327 1335 1351 1356 1368 1373 1410 1460 1466 2744 2771 2813 2882 2911 2926 3016 3064 3071 3095", "structure_Å": "Hf1 0.00 0.00 2.01; C2 1.93 -0.98 2.48; H3 1.37 -1.69 3.14; H4 2.89 -1.47 2.25; H5 2.19 -0.07 3.09; C6 -3.24 6.76 2.74; H7 -3.50 7.03 3.78; H8 -2.75 7.65 2.31; H9 -4.24 6.59 2.27; C10 -2.40 5.53 2.67; C11 -0.98 5.47 2.70; H12 -0.32 6.32 2.84; C13 -0.60 4.08 2.75; H14 0.41 3.70 2.89; C15 -1.77 3.31 2.73; H16 -1.83 2.22 2.78; C17 -2.89 4.20 2.61; H18 -3.94 3.91 2.77; Hf(s) 2.00 -1.04 -0.04; Hf(s) -1.08 -2.05 -0.06; Hf(s) 0.97 2.05 -0.05; Hf(s) -2.09 1.02 -0.06; N(s) -0.04 -0.01 -0.08; Hf(s) -3.10 4.04 -0.02"}}, "run_times": ["a search for a fragment's poses with the learned potential PET-MAD (98 atoms): 590 s on 16 vCPUs (AMD EPYC).", "a search for a step's saddles with the learned potential PET-MAD (98 atoms): 2,437 s on 16 vCPUs (Intel Xeon).", "rev-vdW-DF2 search for a saddle and its ends in our DFT code, with the learned potential PET-MAD choosing the steps, 2 runs (98 atoms): 2,617 to 3,454 s each on 16 vCPUs (Intel Xeon).", "rev-vdW-DF2 relaxation of a slab in our DFT code (80 atoms): 41 s on 16 vCPUs (AMD EPYC).", "rev-vdW-DF2 single point on a slab in our DFT code, with a search for lower electronic states, 3 runs (80 to 98 atoms): 36 to 1,272 s each on 16 vCPUs (AMD EPYC, Intel Xeon).", "r²SCAN+rVV10 single point on a slab in our DFT code, with a search for lower electronic states, 2 runs (80 to 98 atoms): 232 to 328 s each on 16 vCPUs (AMD EPYC, Intel Xeon).", "optB88-vdW single point on a slab in our DFT code, with a search for lower electronic states, 2 runs (80 to 98 atoms): 99 to 121 s each on 16 vCPUs (AMD EPYC, Intel Xeon).", "RPBE single point on a slab in our DFT code, with a search for lower electronic states, 2 runs (80 to 98 atoms): 116 to 130 s each on 16 vCPUs (Intel Xeon).", "searches for saddles and their ends with a learned potential, and not DFT (98 atoms): 36 s on one shared H100.", "rev-vdW-DF2 force constants of an adsorbate by finite differences in our DFT code, 3 runs (98 atoms): 823 to 3,897 s each on 16 vCPUs (AMD EPYC, Intel Xeon)."]}